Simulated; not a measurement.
{"formula": "CsCdInTe3", "space_group": "C2/c", "property": "relaxed structure and ground state", "method": {"name": "B3LYP", "program": "dft", "in_general": "The crystal is relaxed with density functional theory in a plane-wave PAW code, using B3LYP, a hybrid functional that was fitted to molecules, with a fifth of exact exchange, with spin. DFT starts from a learned potential's guess (PET-MAD or PET-OMat) where that lies near the starting structure, and from the starting structure too where the guess goes far. A few collinear magnetic orders are tried wherever a moment survives, and the relaxation keeps the starting symmetry unless such an order lowers it. All this is at 0 K, for perfectly ordered crystals, without zero-point energy, spin–orbit coupling, a Hubbard U or long-range dispersion forces. Here r²SCAN relaxes each crystal first and searches its magnetic orders. B3LYP then relaxes it again on a coarser k-mesh, and its energy is corrected to the usual mesh by the change that r²SCAN shows between the two. In HSE06, where we tested it, that leaves an error of about 2 meV per atom in an insulator, and up to 20 in a metal. Where both functionals give a crystal no moments and a gap of over 0.15 eV, and r²SCAN shows that the coarser mesh displaces its structure, that is corrected in the same way.", "caveats": ["Spin–orbit coupling, which is left out, may narrow this gap. In our tests on 257 tellurides, pooled over methods from PBE and r²SCAN to hybrids and G₀W₀, it took 0.2 eV off the gap in the median, and up to 0.6."]}, "structure": {"cell": {"a": 13.019, "b": 13.019, "c": 25.185, "beta": 97.43}, "sites": [["Cs", "8f", 0.0811, 0.3123, 0.0778], ["Cs", "8f", 0.1677, 0.0632, 0.4222], ["Cd", "4e", 0, 0.4407, 0.25], ["Cd", "4e", 0, 0.9343, 0.25], ["Cd", "8f", 0.2468, 0.3125, 0.7501], ["In", "8f", 0.0321, 0.3125, 0.8786], ["In", "8f", 0.2181, 0.0625, 0.6223], ["Te", "8f", 0.0762, 0.1873, 0.5534], ["Te", "8f", 0.1012, 0.069, 0.1809], ["Te", "8f", 0.1144, 0.4444, 0.6798], ["Te", "8f", 0.1357, 0.3059, 0.319], ["Te", "8f", 0.1495, 0.1805, 0.8203], ["Te", "8f", 0.1741, 0.438, 0.9466]], "relaxed_in": "B3LYP", "starting_structure": "a measured one from the Crystallography Open Database", "before_relaxation": {"space_group": "C2/c", "cell": {"a": 12.523, "b": 12.517, "c": 24.441, "beta": 97.38}, "sites": [["Cs", "8f", 0.0813, 0.3122, 0.0762], ["Cs", "8f", 0.1681, 0.0627, 0.4238], ["Cd", "4e", 0, 0.4395, 0.25], ["Cd", "4e", 0, 0.9357, 0.25], ["Cd", "8f", 0.2478, 0.3127, 0.75], ["In", "8f", 0.0321, 0.3124, 0.8782], ["In", "8f", 0.218, 0.0625, 0.6221], ["Te", "8f", 0.0756, 0.1875, 0.552], ["Te", "8f", 0.0979, 0.0718, 0.1795], ["Te", "8f", 0.1172, 0.4477, 0.6793], ["Te", "8f", 0.1331, 0.3033, 0.3205], ["Te", "8f", 0.1525, 0.1774, 0.8206], ["Te", "8f", 0.1746, 0.4374, 0.9479]]}}, "values": {"volume_Å3_per_atom": 44.09, "density_g_per_cm3": 4.66, "formation_energy_eV_per_atom": -0.853, "band_gap_eV": 2.14, "least_direct_gap_eV": 2.14, "magnetic_order": "none"}, "measured": ["Measured at an unlisted temperature: a = 12.523 Å, b = 12.517 Å, c = 24.441 Å and β = 97.38° (Li et al., Chemistry of Materials, 2013; COD 4001777). The relaxed volume is 11.4% larger. In the measured cell, the relaxed fractional coordinates put every atom within 0.07 Å of its measured place."], "notes_on_the_results": {"notes": ["Relaxed CsCdInTe₃: space group C2/c, 48 atoms in the primitive cell, 44.09 Å³ per atom, 4.66 g/cm³", "Neighbours: Cs1 and Cs2 have 8 Te (6 at 4.00 to 4.08 and 2 at 4.63 to 4.65 Å) and 2 Cs at 4.58 to 4.62 Å. Cd1, Cd2 and Cd3 have 4 Te at 2.87 to 2.90 Å [CdTe₄ tetrahedron, angles 106 to 117°]. In1 and In2 have 4 Te at 2.83 to 2.87 Å [InTe₄ tetrahedron, angles 106 to 118°]. Te1 and Te6 have 2 In at 2.86 to 2.87 Å (107° apart) and 4 Cs (2 at 4.00 to 4.01 and 2 at 4.63 to 4.65 Å). Te2, Te3, Te4 and Te5 have 1 In at 2.83 Å, 2 Cd at 2.87 to 2.90 Å and 2 Cs at 4.07 to 4.08 Å.", "Formation energy: −0.853 eV per atom, from bcc Cs (space group Im-3m), hcp Cd (space group P6_3/mmc), tetragonal In (space group I4/mmm) and trigonal Te (space group P3_121).", "Magnetism: no moments.", "r²SCAN had relaxed the crystal to 41.39 Å³ per atom.", "Band gap (B3LYP): 2.14 eV, direct, at Γ. Spin–orbit coupling, which is left out, may narrow this gap. In our tests on 257 tellurides, pooled over methods from PBE and r²SCAN to hybrids and G₀W₀, it took 0.2 eV off the gap in the median, and up to 0.6. On this structure r²SCAN's gap is 1.53 eV, and direct."]}, "run_times": {"this_calculation": ["The learned potential PET-MAD, first guess at the structure, which DFT may not use (48 atoms): 14 s on 4 vCPUs (AMD EPYC).", "r²SCAN single point, 5 runs (48 atoms): from 22 s (4 k-points) to 77 s (24 k-points) on 16 vCPUs (Intel Xeon), summing to 4.1 min.", "r²SCAN relaxation, 4 runs (48 atoms): from 55 s (24 k-points, 2 steps) to 2.8 min (24 k-points, 6 steps) on 16 vCPUs, summing to 6.7 min.", "B3LYP relaxation (48 atoms, 4 k-points, 8 steps): 3.5 min on 32 vCPUs (AMD EPYC).", "B3LYP single point, 2 runs (48 atoms, 4 k-points): 50 to 67 s each on 32 vCPUs (AMD EPYC).", "r²SCAN single point with band energies, 2 runs (48 atoms, 9 k-points): 49 s (bands at 26 k-points) and 81 s (bands at 12 k-points) on 16 vCPUs.", "Together these used 6.4 vCPU-hours."]}}